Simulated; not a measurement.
{"formula": "V3Rh", "space_group": "Cmcm", "property": "orbital make-up of the electronic states", "method": {"name": "r²SCAN, with Löwdin's projections of the states", "program": "our DFT code", "known_error": "In our tests on 61 crystals, our DFT code and VASP agreed within 0.05 eV on a centre and 1 point on a share nine times in ten, but another choice of orbitals often changes a share by 10 to 60% of itself, and typically moves a centre by 0.1 eV, or by 0.3 for an early metal's d and 0.7 for a metal's p."}, "notes": ["Our DFT code projects the states on free atoms' orbitals, made orthogonal by Löwdin's method, and our own script averages over energy, so counts and shares are approximate.", "A shell's centre is the mean energy of the middle 80% of its filled states, over all its element's atoms, and its marks are the means around their 10% and 90% points. Its count includes its share of the bonds, so a formally empty shell has one too.", "Energies are from the Fermi level, and states are counted down to −12 eV, or −17 for V 3d. A shell may have gaps between its marks, so its centre is a mean and needn't be a level. Weight in a distant band can pull a mark far out, and the centre too.", "Densities of states are of both spins, and are converged to about 5%, except beside narrow peaks and in dips. Those at the Fermi level are averaged over about 0.1 eV, so beside a steep edge they take in its tail.", "The rest of the states lies in shells that aren't named, such as most elements' outer s, or in no orbital, as between the atoms. Most metals' empty p shells aren't projected on, so their neighbours' counts and shares take in part of that weight."], "caution": "The crystal's structure or ground state is in some doubt; see the notes after the results.", "values": {"filled_shells": {"V 3d": {"electrons_per_atom": 3.9, "centre_eV": -1.89, "lower_mark_eV": -4.3, "upper_mark_eV": -0.5}, "Rh 4d": {"electrons_per_atom": 8.2, "centre_eV": -3.98, "lower_mark_eV": -5.1, "upper_mark_eV": -2.1}}, "states_at_the_fermi_level_per_eV_per_atom": 0.61, "mean_states_per_eV_per_atom_in_ranges_from_the_fermi_level": {"−1.5 to 0 eV": 1.1, "−0.3 to 0 eV": 0.73, "0 to 0.3 eV": 0.91, "0 to 1.5 eV": 1.29}, "shares_at_the_fermi_level_percent": {"V 3d": 75, "Rh 4d": 15, "the rest": 10}, "states_at_the_fermi_level_per_eV_per_atom_of_its_element": {"V 3d": 0.6, "Rh 4d": 0.36}}, "structure": {"cell": {"a": 5.988, "b": 8.464, "c": 4.169}, "sites": [["V", "4c", 0, 0.126, 0.25], ["V", "8g", 0.2392, 0.8767, 0.25], ["Rh", "4c", 0, 0.6223, 0.25]], "relaxed_in": "r²SCAN", "starting_structure": "a calculated one from the Open Quantum Materials Database"}, "ground_state": {"method": "r²SCAN", "program": "our DFT code", "energy_above_hull_meV_per_atom": 66, "magnetic_order": "none"}, "notes_on_the_results": {"notes": ["Within 1.5 eV of the Fermi level the density of states, per eV and atom and averaged over about 0.1 eV, is highest (1.90) at +0.40 eV. It stays above half of that from +0.18 to +1.23 eV. Within 1.5 eV of the Fermi level it is lowest (0.56) at −0.35 eV.", "The remaining notes are on the crystal's structure and ground state.", "The crystal lies 66 meV per atom above another structure of this formula, a measured one (COD 1538188) in space group Pm-3n."]}, "run_times": {"this_property": ["Our DFT code, r²SCAN single point with density of states (8 atoms, 441 k-points, 3,136-point k-mesh for the density of states): 28 s on 16 vCPUs (Intel Xeon)."]}}